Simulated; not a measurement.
{"formula": "Pb2ZrTiO6", "space_group": "R3m", "property": "a dopant's or impurity's charge states, levels and formation energy", "of": {"defect": "Cd on Ti's site"}, "series": ["Guests on Ti's site in Pb2ZrTiO6 (R3m)", "Cd on Ti's site in different crystals"], "results": {"r²SCAN": {"method": {"name": "r²SCAN supercell at one k-point, searched from several starting structures in PBEsol, corrected for its size, and set against HSE06's band edges", "program": "VASP 6.6.1 for the supercells and the alignment of the band edges, and our DFT code for the host's permittivities, gap in HSE06 and competing phases, with our own scripts for the search, the relaxations and the size correction", "known_error": "As it's run here, against 16 measured levels of s and p elements on a site (12 in Si or Ge), this method was 0.09 eV off on average, or 7% of the gap (34% at worst), where guessing mid-gap is 31% off. That passed our mark. It gave no value for 2 more. The tests of the method as it's run here weren't blind: the calculation, and our rules for which values count, were refined after results on those cases had been seen, though nothing was fitted to them. Formation energies were checked only for 8 interstitial 3d metals in Si, and were 0.43 eV (16%) from measured ones on average, and mostly too low.", "formation_energies": "They are VASP's, and aren't shifted to our DFT code's, since no repeat in that code gave one. Only one of the host's elements is set by our DFT code's formation energy of the host. VASP's PAW files here are lighter, and on 247 binary compounds such files' formation energies differed from our DFT code's by 2% on average, but by up to 0.6 eV an ion in oxides."}, "values": {"stable_charges": null, "transition_levels": null, "formation_energy_with_fermi_level_at_valence_band_top_eV": null, "formation_energy_with_fermi_level_in_mid_gap_eV": null}}, "HSE06": {"method": {"name": "HSE06 supercell at one k-point, with the atoms relaxed from where r²SCAN left them after a search in PBEsol, and corrected for its size", "program": "Our DFT code, after the semilocal runs in VASP 6.6.1, with our own scripts for the search, the relaxations and the size correction", "known_error": "As it's run here, against 18 measured levels of s and p elements on a site (13 in Si or Ge), this method was 0.08 eV off on average, or 9% of the gap (36% at worst), and mostly too high, where guessing mid-gap is 32% off. That passed our mark. The tests of the method as it's run here weren't blind: the calculation, and our rules for which values count, were refined after results on those cases had been seen, though nothing was fitted to them."}, "values": {"stable_charges": null, "transition_levels": null}}, "DD-RSH-CAM": {"method": {"name": "DD-RSH-CAM supercell at one k-point, with the atoms relaxed from where r²SCAN left them after a search in PBEsol, and corrected for its size", "program": "Our DFT code, after the semilocal runs in VASP 6.6.1, with our own scripts for the search, the relaxations and the size correction", "known_error": "As it's run here, against 16 measured levels of s and p elements on a site (13 in Si or Ge), this method was 0.10 eV off on average, or 10% of the gap (42% at worst), and mostly too high, where guessing mid-gap is 31% off. That passed our mark. It gave no value for 2 more. The tests of the method as it's run here weren't blind: the calculation, and our rules for which values count, were refined after results on those cases had been seen, though nothing was fitted to them."}, "values": {"stable_charges": null, "transition_levels": null}}}, "explaining_quantities": {"about": "These are for the first supercell, and the charges that came out stable, except those whose energy is only an estimate. Each functional relaxes from the last one's structure, and stops once it's predicted to gain under 8 meV more (16 in r²SCAN, after its first step), so distances may be a few hundredths of an Å off its own minimum, or still the last one's. One k-point can split bonds that should be equal, by as much as 6% for a soft centre in a narrow gap, and so a splitting of that size doesn't show a real distortion. A guest's move off its site may be false too. Orbitals are Kohn–Sham ones at the supercell's one k-point, which misses the band edges, and count from that functional's own valence-band top with no correction for the cell's charge, so they aren't transition levels. The nearest atoms needn't all be bonded.", "host_band_edges_on_r²SCAN's_structure_with_the_mean_potentials_aligned": {"r²SCAN": {"valence_band_top_eV": 0.0, "conduction_band_bottom_eV": 2.99}, "HSE06": {"valence_band_top_eV": -0.43, "conduction_band_bottom_eV": 3.45}}, "r²SCAN": {"moments_and_shares": "within VASP's atomic spheres", "nearest_atoms_of_the_replaced_atom_Å": {"O": [2.07, 2.07, 2.07]}, "by_charge": {"+2": {"is_settled": false, "nearest_atoms_Å": {"O": [2.14, 2.14, 2.22, 2.25, 2.28, 2.74]}, "guest_off_its_site_Å": 0.08, "largest_move_of_a_host_atom_Å": 1.63, "the_cell's_moment_μB": 0, "highest_filled_orbital": {"eV": -0.07, "percent_on_the_guest": 2}, "lowest_empty_orbital": {"eV": 1.54, "percent_on_the_guest": 0}}, "-2": {"is_settled": false, "nearest_atoms_Å": {"O": [2.17, 2.18, 2.18, 2.29, 2.29, 2.29]}, "guest_off_its_site_Å": 0.03, "largest_move_of_a_host_atom_Å": 0.48, "the_cell's_moment_μB": 0, "highest_filled_orbital": {"eV": -0.08, "percent_on_the_guest": 0}, "lowest_empty_orbital": {"eV": 3.16, "percent_on_the_guest": 0}}}}, "HSE06": {"moments_and_shares": "Hirshfeld's and Voronoi's, in our DFT code", "nearest_atoms_of_the_replaced_atom_Å": {"O": [1.88, 1.88, 1.89, 2.09, 2.09, 2.09]}, "by_charge": {"+2": {"is_settled": false, "nearest_atoms_Å": {"O": [2.12, 2.14, 2.23, 2.26, 2.29, 2.71]}, "guest_off_its_site_Å": 0.1, "largest_move_of_a_host_atom_Å": 1.6, "the_cell's_moment_μB": 0, "highest_filled_orbital": {"eV": -0.12, "percent_on_the_guest": 0}, "lowest_empty_orbital": {"eV": 2.5, "percent_on_the_guest": 0}}, "-2": {"is_settled": false, "nearest_atoms_Å": {"O": [2.16, 2.16, 2.16, 2.28, 2.29, 2.29]}, "guest_off_its_site_Å": 0.03, "largest_move_of_a_host_atom_Å": 0.42, "the_cell's_moment_μB": 0, "highest_filled_orbital": {"eV": -0.21, "percent_on_the_guest": 0}, "lowest_empty_orbital": {"eV": 4.14, "percent_on_the_guest": 0}}}}, "DD-RSH-CAM": {"moments_and_shares": "Hirshfeld's and Voronoi's, in our DFT code", "nearest_atoms_of_the_replaced_atom_Å": {"O": [1.88, 1.88, 1.88, 2.09, 2.09, 2.1]}, "by_charge": {"+2": {"is_settled": false, "nearest_atoms_Å": {"O": [2.13, 2.15, 2.24, 2.28, 2.3, 2.7]}, "guest_off_its_site_Å": 0.12, "largest_move_of_a_host_atom_Å": 1.62, "the_cell's_moment_μB": 0, "highest_filled_orbital": {"eV": -0.17, "percent_on_the_guest": 0}, "lowest_empty_orbital": {"eV": 3.12, "percent_on_the_guest": 0}}, "-2": {"is_settled": false, "nearest_atoms_Å": {"O": [2.15, 2.16, 2.16, 2.28, 2.3, 2.31]}, "guest_off_its_site_Å": 0.05, "largest_move_of_a_host_atom_Å": 0.36, "the_cell's_moment_μB": 0, "highest_filled_orbital": {"eV": -0.28, "percent_on_the_guest": 0}, "lowest_empty_orbital": {"eV": 4.83, "percent_on_the_guest": 0}}}}}, "structure": {"host": {"relaxed_in": "r²SCAN", "relaxed_by": "our DFT code", "cell": {"a": 5.734, "c": 14.243}, "sites": [["Pb", "3a", 0, 0, 0], ["Pb", "3a", 0, 0, 0.4975], ["Zr", "3a", 0, 0, 0.7297], ["Ti", "3a", 0, 0, 0.2297], ["O", "9b", 0.1667, 0.8333, 0.2936], ["O", "9b", 0.1768, 0.8232, 0.7988]], "starting_structure": "a calculated one from the Materials Project"}, "defect_in_r²SCAN": {"supercell_vectors_Å": [[5.734, -6.621, -4.748], [-2.867, 8.276, -4.748], [5.734, 6.621, 4.748]], "the_16_nearest_atoms_from_the_guest_by_charge_Å": {"+2, not settled": [["O", 0.21, 1.87, 1.02], ["O", 1.41, -1.38, 0.82], ["O", -1.93, -0.73, 0.81], ["O", -1.38, 0.28, -1.75], ["O", 1.5, 0.36, -1.68], ["O", -1.53, -1.17, -1.95], ["Pb", 2.73, -1.75, -1.14], ["Pb", -2.91, 1.48, 1.26], ["Pb", 2.7, 1.85, 1.33], ["Pb", 0.14, -3.37, 1.26], ["Pb", 0.1, 3.48, -1.06], ["Pb", 0.21, 0.05, -3.69], ["Pb", 0.05, -0.05, 3.73], ["Pb", -3.33, -1.68, -0.77], ["Zr", 2.82, -1.63, 2.3], ["Zr", -0.16, 3.32, 2.32]], "-2, not settled": [["O", 1.85, -0.64, 0.94], ["O", -1.47, -1.31, 0.94], ["O", -0.35, 1.94, 0.93], ["O", 1.18, 1.16, -1.58], ["O", 0.38, -1.62, -1.57], ["O", -1.64, 0.47, -1.54], ["Pb", -0.01, 0.0, -3.32], ["Pb", -2.81, -1.61, -1.0], ["Pb", 0.03, 3.26, -1.01], ["Pb", 2.84, -1.64, -1.01], ["Pb", 2.89, 1.56, 1.39], ["Pb", -0.08, -3.28, 1.4], ["Pb", -2.81, 1.72, 1.39], ["Pb", -0.05, 0.01, 3.75], ["Zr", 2.86, -1.68, 2.37], ["Zr", 0.02, 3.33, 2.37]]}}}, "notes": {"on all the methods": ["Charges from +2 to −2 were calculated, in a supercell of 60 atoms whose images lie 10.0 Å apart. There, at one mean-value k-point, away from Γ, VASP relaxed 27 defect structures with PBEsol, and then, with r²SCAN, the best at each charge that the defect held. A relaxation stops, often at its first step in the second functional, once it is predicted to gain under 4 meV more in the first or 8 meV in the second (16 after its first step), and that gain is counted. One that runs out of steps may have up to 50 meV left. The size correction (after Kumagai and Oba) uses a static permittivity of 30 to 177 by axis.", "At a charge of +2, +1 and 0 at least one starting structure didn't settle, or moved atoms too far out for this cell, and is left out.", "This Cd has no valence electron left to give once the defect's charge is −2, so at +2 the further holes are on the host's atoms.", "Only the nearest neighbours are listed, so longer bonds may be left out.", "Every value leaves out spin–orbit coupling, which in r²SCAN narrows the host's gap by 0.03 eV (1%).", "The host was relaxed with its symmetry kept. On a coarser k-mesh that both codes took, VASP's gap with the supercell's PAW files differs from our DFT code's in HSE06 by −0.056 eV (−1.4%), and in DD-RSH-CAM by +0.013 eV (+0.3%). The conduction-band bottom is set by our DFT code's gap, so depths below it from VASP's cells would change by as much against VASP's own.", "DD-RSH-CAM's share of exact exchange comes from the electronic permittivity in r²SCAN, and wasn't made self-consistent. Fitted to the screening in the random-phase approximation on r²SCAN's bands, its inverse range is 1.40 Å⁻¹.", "The search can miss a lower structure. In the quickest 59 settled defects of a random sample, twelve further random starting structures at each charge that they held lowered the least energy at some Fermi level by over 0.1 eV in 8, in r²SCAN's first supercell, and by up to 1.3 eV (26% of that gap). This record's search had no such random structures.", "To scale any error here, 0.1 eV is 2.6% of this crystal's gap in HSE06. The tests and other runs of ours that the methods' notes cite mostly used earlier builds of the programs."], "on r²SCAN": ["The band edges are HSE06's, by our DFT code, 3.9 eV apart, with the top placed by VASP. Aligned by the mean electrostatic potential, HSE06's valence-band top lies 0.43 eV below r²SCAN's, and its conduction-band bottom 0.46 eV above r²SCAN's, whose gap is 2.99 eV with the supercell's settings. Unless it is said below, a deep level stays put while those edges move, so its depth changes by that edge's shift.", "The defect's levels aren't settled, since at a charge of +2 and 0 a rearrangement reached the far half of the cell. Started from the same rearrangement, the perfect supercell gains nothing that matters in PBEsol, so the rearrangement is the defect's own, and reaches too far for this cell.", "The study goes on without counting those runs of the defect, so none of the numbers below is settled. As the Fermi level rises through the gap, the defect's charge goes from +2 to −2. (+2/−2) isn't settled: at a charge of +1, its electron might trap itself in so polar a crystal, and no distortion that would trap it was calculated. The charge of +2 may not be stable at all, since the state at a charge of 0 may lie lower. The charge of −2 may not be stable at all, since the state at a charge of +1 may lie lower.", "At a charge of −2, it has 6 O at 2.17 to 2.29 Å, where Ti had 6 O at 1.89 to 2.09 Å. At a charge of +2, it has 5 O at 2.14 to 2.28 Å, where Ti had 6 O at 1.89 to 2.09 Å (of which 1 O is now 2.74 Å away), and one O atom has moved 1.6 Å off its site, and two O have formed a bond of 1.47 Å.", "Formation energy, not settled: 0.37 eV with the Fermi level in mid-gap (2.51 eV at the valence-band top and −3.51 eV at the conduction-band bottom), under the conditions of growth that favour the defect most, with chemical potentials, counted from the elements at 0 K, of −1.42 eV for Cd and −8.05 eV for Ti, in equilibrium with O₂ gas at 1000 K and 1 bar, solid PbO from the Materials Project, solid CdO from the Materials Project and solid PbTiO₃ from the Materials Project. Where the energy is below zero, the defect would form until it had moved the Fermi level. These energies put the crystal 31 meV per atom above its competing phases of other formulas, so it is taken as level with them, which narrows the chemical potentials' range or fixes them.", "At a charge of −1 the defect can capture an electron from the conduction-band bottom, which frees 3.45 eV. Its luminescence isn't settled, since its levels aren't, so these numbers are only for information. The atoms then move, by 3.1 amu^½ Å in mass-weighted distance, and give 0.86 eV to phonons, so the emission peaks at 2.59 eV. Of that relaxation, 0.30 eV is the correction for the cell's size, mostly for the ions' polarisation beyond it. The motion and its forces are only those within the cell. By the forces that set off that motion, the phonons' mean energy is 50 meV, and so the Huang–Rhys factor is 17. That makes the band 0.49 eV wide at half its height in the cold, and 0.56 eV at 300 K. The two states' parabolas cross 1.9 eV up, which is the classical barrier to capture without light. Any error in HSE06's gap passes into these energies. This capture is at the level (−1/−2), 0.43 eV above the valence-band top and 3.45 eV below the conduction-band bottom. That isn't among the levels above, since the state at a charge of −1 misses being stable by 0.00 eV where it comes nearest. In that state the hole traps itself. 28% of its orbital is on one Pb, with 44% in all on four O nearby. The Pb's 3 bonds to O, of 2.37 to 2.54 Å, shorten by 0.10 Å.", "These further numbers aren't settled. States at a charge of +2 and 0 aren't counted, since a rearrangement reached the far half of the cell. A state at a charge of +1 isn't counted, since this method can't put a further, loosely held hole on the same footing as the trapped first one. If they are counted, then by r²SCAN's own states, at +2, +1, 0, −1 and −2, without the trapped one, (+2/0) lies 0.79 eV above the valence-band top, (0/−2) lies 0.80 eV above the valence-band top, the metastable (0/−1) lies 1.60 eV above the valence-band top and the metastable (+2/+1) lies 1.32 eV below the conduction-band bottom. A carrier in a wide orbital is counted from its band edge there, and moves with it from r²SCAN to HSE06. The energy of so spread a hole depends on the cell. At its one k-point, the perfect crystal's highest filled level lies 0.29 eV below the valence-band top.", "The chemical potentials rest on energies at 0 K in r²SCAN, by our DFT code, of the elements, the host and any competing phases, each relaxed within its symmetry and searched for lower magnetic states in small cells. Those phases were picked from lists of known and predicted crystals by earlier calculations and learned potentials' estimates, so one may have been missed. Unmeasured cells that seem to be only the host with a little of the guest weren't counted."], "on HSE06": ["The defect's levels aren't settled, since at a charge of +2 and 0 a rearrangement reached the far half of the cell. Started from the same rearrangement, the perfect supercell gains nothing that matters in PBEsol, so the rearrangement is the defect's own, and reaches too far for this cell. The study goes on without counting those runs of the defect, so none of the numbers below is settled.", "Our DFT code then relaxed the perfect cell and eight of the defect's structures in HSE06, on the same lattice. The perfect cell's atoms moved by up to 0.04 Å, which gained 0.07 eV, and the defect's structures were given the same moves beforehand. The valence-band top and the gap of 3.92 eV are HSE06's by our DFT code for the crystal's own cell, whose atoms were relaxed likewise, but on a k-mesh and with its symmetry kept. That widened the gap by 0.04 eV.", "At each structure's end our DFT code searched for a lower electronic state, with the net spin free. The atoms were held in that search, so it can miss a state that is lower only once they have moved. For the states that count it found none more than 0.03 eV lower.", "As the Fermi level rises through the gap, the defect's charge goes from +2 to −2. (+2/−2) isn't settled: at a charge of +1, its electron might trap itself in so polar a crystal, and no distortion that would trap it was calculated. The charge of +2 may not be stable at all, since the state at a charge of 0 may lie lower. The charge of −2 may not be stable at all, since the state at a charge of +1 may lie lower.", "Counting from the valence-band top, the study from r²SCAN's energies, in HSE06's gap of 3.88 eV on r²SCAN's structure, has (+2/−2) unsettled at 0.43 eV.", "At a charge of −2, it has 6 O at 2.16 to 2.29 Å, where Ti had 6 O at 1.87 to 2.11 Å. At a charge of +2, it has 5 O at 2.12 to 2.29 Å, where Ti had 6 O at 1.87 to 2.11 Å (of which 1 O is now 2.71 Å away), and one O atom has moved 1.6 Å off its site, and two O have formed a bond of 1.43 Å.", "The defect's own relaxation in HSE06 gained 0.14 eV at +2, 0.08 eV at 0, 0.26 eV at −1 and 0.12 eV at −2.", "At a charge of −1 the defect can capture an electron from the conduction-band bottom, which frees 3.70 eV. Its luminescence isn't settled, since its levels aren't, so these numbers are only for information. The atoms then move, by 3.5 amu^½ Å in mass-weighted distance, and give 1.02 eV to phonons, so the emission peaks at 2.68 eV. Of that relaxation, 0.30 eV is the correction for the cell's size, mostly for the ions' polarisation beyond it. The motion and its forces are only those within the cell. By the forces that set off that motion, the phonons' mean energy is 50 meV, and so the Huang–Rhys factor is 20. That makes the band 0.53 eV wide at half its height in the cold, and 0.62 eV at 300 K. The two states' parabolas cross 1.8 eV up, which is the classical barrier to capture without light. Any error in HSE06's gap passes into these energies. This capture is at the level (−1/−2), 0.22 eV above the valence-band top and 3.70 eV below the conduction-band bottom. That isn't among the levels above, since the state at a charge of −1 misses being stable by 0.23 eV where it comes nearest. In that state, with one unpaired electron and 70% of the atoms' spin on one Pb and three O, it has 6 O at 2.17 to 2.35 Å, where Ti had 6 O at 1.87 to 2.11 Å.", "These further numbers aren't settled. States at a charge of +2 and 0 aren't counted, since a rearrangement reached the far half of the cell before the hybrid's own relaxation. A state at a charge of +1 isn't counted, since a carrier is held only weakly or loosely, and a distortion that wasn't calculated might trap it. If they are counted, then by HSE06's own states, at +2, +1, 0, −1 and −2, (+2/−2) lies 0.71 eV above the valence-band top, the metastable (0/−1) lies 1.19 eV above the valence-band top, the metastable (+2/+1) lies 1.68 eV below the conduction-band bottom, the uncounted state at a charge of 0 misses being stable by 0.01 eV and the uncounted state at a charge of +1 misses being stable by 1.53 eV."], "on DD-RSH-CAM": ["The defect's levels aren't settled, since at a charge of +2 and 0 a rearrangement reached the far half of the cell. Started from the same rearrangement, the perfect supercell gains nothing that matters in PBEsol, so the rearrangement is the defect's own, and reaches too far for this cell. The study goes on without counting those runs of the defect, so none of the numbers below is settled.", "Our DFT code then relaxed the perfect cell and eight of the defect's structures in DD-RSH-CAM, on the same lattice. The perfect cell's atoms moved by up to 0.06 Å, which gained 0.17 eV, and the defect's structures were given the same moves beforehand. The valence-band top and the gap of 4.42 eV are DD-RSH-CAM's by our DFT code for the crystal's own cell, whose atoms were relaxed likewise, but on a k-mesh and with its symmetry kept. That widened the gap by 0.05 eV. DD-RSH-CAM's share of exact exchange falls from 100% at short range to 16% at long range, which is the inverse of the crystal's electronic permittivity, and is half way between at 0.3 Å. Where a band edge is made of d levels whose shell isn't full, DD-RSH-CAM's gap can be far too wide: by 1 to 3 eV in the monoxides from MnO to NiO (Liu et al., 2020, J. Phys.: Condens. Matter 32, 015502). In our tests it is 0.7 eV too wide in TiO₂, whose shell is empty, and in LiCoO₂, whose cobalt has no moment, it is 6.5 eV where HSE06 gives 4.2.", "At each structure's end our DFT code searched for a lower electronic state, with the net spin free. The atoms were held in that search, so it can miss a state that is lower only once they have moved. For the states that count it found none more than 0.03 eV lower.", "As the Fermi level rises through the gap, the defect's charge goes from +2 to −2. (+2/−2) lies 0.68 eV above the valence-band top and 3.74 eV below the conduction-band bottom. It takes more than one electron at once (negative U), and there the charge +1 lies 0.53 eV higher, 0 lies 1.00 eV higher and −1 lies 0.35 eV higher.", "Counting from the valence-band top, the study from r²SCAN's energies, in HSE06's gap of 3.9 eV, has (+2/−2) unsettled at 0.43 eV.", "At a charge of −2, it has 6 O at 2.15 to 2.31 Å, where Ti had 6 O at 1.86 to 2.11 Å. At a charge of +2, it has 5 O at 2.13 to 2.30 Å, where Ti had 6 O at 1.86 to 2.11 Å (of which 1 O is now 2.70 Å away), and one O atom has moved 1.6 Å off its site, and two O have formed a bond of 1.42 Å.", "The defect's own relaxation in DD-RSH-CAM gained 0.33 eV at +2, 0.55 eV at +1, 0.25 eV at 0, 0.46 eV at −1 and 0.37 eV at −2.", "At a charge of −1 the defect can capture an electron from the conduction-band bottom, which frees 4.08 eV. Its luminescence isn't settled, since its levels aren't, so these numbers are only for information. The atoms then move, by 4.4 amu^½ Å in mass-weighted distance, and give 1.15 eV to phonons, so the emission peaks at 2.93 eV. Of that relaxation, 0.30 eV is the correction for the cell's size, mostly for the ions' polarisation beyond it. The motion and its forces are only those within the cell. By the forces that set off that motion, the phonons' mean energy is 48 meV, and so the Huang–Rhys factor is 24. That makes the band 0.56 eV wide at half its height in the cold, and 0.65 eV at 300 K. The two states' parabolas cross 1.9 eV up, which is the classical barrier to capture without light. Any error in DD-RSH-CAM's gap passes into these energies. This capture is at the level (−1/−2), 0.33 eV above the valence-band top and 4.08 eV below the conduction-band bottom. That isn't among the levels above, since the state at a charge of −1 misses being stable by 0.35 eV where it comes nearest. In that state, with one unpaired electron and 72% of the atoms' spin on one Pb and three O, it has 6 O at 2.17 to 2.35 Å, where Ti had 6 O at 1.86 to 2.11 Å.", "These further numbers aren't settled. States at a charge of +2 and 0 aren't counted, since a rearrangement reached the far half of the cell before the hybrid's own relaxation. If they are counted, then by DD-RSH-CAM's own states, at +2, +1, 0, −1 and −2, (+2/−2) lies 0.88 eV above the valence-band top, and the uncounted state at a charge of 0 misses being stable by 0.07 eV."]}, "run_times": ["HSE06 single point, with a search for lower states, in our DFT code, 2 runs (60 atoms): 204 to 232 s each on 8 vCPUs (AMD EPYC, Intel Xeon).", "HSE06 relaxation, with a search for lower states, in our DFT code, 10 runs (60 atoms): 218 to 2,708 s each on 8 vCPUs (AMD EPYC, Intel Xeon).", "HSE06 band edges of the host in our DFT code (10 atoms): 26 s on 16 vCPUs (AMD EPYC).", "HSE06 relaxation of the host's own cell in our DFT code (10 atoms): 149 s on 8 vCPUs (Intel Xeon).", "HSE06 band edges of the host in our DFT code (10 atoms): 80 s on 8 vCPUs (Intel Xeon).", "DD-RSH-CAM single point, with a search for lower states, in our DFT code, 2 runs (60 atoms): 183 to 562 s each on 8 vCPUs (AMD EPYC, Intel Xeon).", "DD-RSH-CAM relaxation, with a search for lower states, in our DFT code, 10 runs (60 atoms): 348 to 3,379 s each on 8 vCPUs (AMD EPYC, Intel Xeon).", "DD-RSH-CAM band edges of the host in our DFT code (10 atoms): 46 s on 16 vCPUs (AMD EPYC).", "DD-RSH-CAM relaxation of the host's own cell in our DFT code (10 atoms): 126 s on 8 vCPUs (AMD EPYC).", "DD-RSH-CAM band edges of the host in our DFT code (10 atoms): 94 s on 8 vCPUs (AMD EPYC)."]}